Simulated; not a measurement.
{"series": "HF splitting across the bonds of amorphous SiBCN with 8% H", "what_changes": "the bond", "about": "These values are gathered from the members' own records, and the series may have further members that aren't given here. A pair of members is compared in the methods that have both. The methods disagree on it if two put it in opposite orders, each by more than any stated margin, and it's otherwise too close to tell if one is within that margin. Signs are counted likewise. A percentage is null where the mean size is within the margin. Agreement between methods doesn't show that they're right.", "quantities": [{"quantity": "the lowest top over the free gas, in eV", "methods_and_checks": ["Plane-wave PAW DFT in VASP 6.6.1, at Γ, in periodic amorphous cells with no surface, which a learned potential quenched or annealed and DFT relaxed. The learned potential PET-MAD searched the bonds, and r²SCAN+rVV10 repeated a few. The other methods are single points at its structures. A molecule H–Y splits across a bond M–X, to give M–Y and X–H. It reacts, with no second one to help it, and energies have no zero-point term. A top is a path's highest saddle, and its barrier counts from the lowest minimum found before it, inside the film. A lowest value is among the few bonds that DFT repeated, and a typical one is a mean over about three near the potential's median. Energies over the free gas include the strain of making room in a cell of fixed volume, which a surface would spare, and which can outweigh the bonds' own energies in a dense film or for a large molecule. At a metal, Y usually ends among several cations, of which M is only one and needn't be the nearest, so a film's different bonds can give much the same products. In a silicate X may have no second Si, so that the reaction there cuts no bridge between two Si. These reactions missed our thin check against measurements: the lowest energies of reaction were about 1.1 eV (530%) too low, the measured ones lay between our lowest and typical ones, and one of three orders was wrong. In small molecules all four functionals put such tops about 0.2 eV (15%) under CCSD(T)'s, so their agreement doesn't bound the error. A typical value is also unsure by about 0.2 eV (11 to 27%), from the choice of bonds. In films with a metal, a harder search moved values by up to 0.4 eV (about half their size), and a large molecule's typical ones by far more."], "members": [{"member": "B–C", "note": "Of the 6 bonds studied, the molecule splits at another bond first at 3. By the potential, the molecule splits at another bond first at 9 of 24 random bonds, so it may have easier ways to react.", "r²SCAN+rVV10": 0.05, "r²SCAN": 0.22, "rev-vdW-DF2": 0.12, "PBE0-D3(BJ)": 0.22}, {"member": "B–N", "note": "By the potential, the molecule splits at another bond first at 4 of 24 random bonds, so it may have easier ways to react. M and X stay bonded.", "r²SCAN+rVV10": -0.62, "r²SCAN": -0.44, "rev-vdW-DF2": -0.49, "PBE0-D3(BJ)": -0.48}, {"member": "Si–C", "note": "Of the 7 bonds studied, the molecule splits at another bond first at 6. By the potential, the molecule splits at another bond first at 7 of 24 random bonds, so it may have easier ways to react. M and X stay bonded.", "r²SCAN+rVV10": -0.59, "r²SCAN": -0.44, "rev-vdW-DF2": -0.57, "PBE0-D3(BJ)": -0.4}, {"member": "Si–N", "note": "Of the 6 bonds studied, the molecule falls apart with no barrier once it's put there at 1. The lowest start with no barrier lies about 1.9 eV over the free gas, in r²SCAN+rVV10. M and X stay bonded.", "r²SCAN+rVV10": -0.74, "r²SCAN": -0.59, "rev-vdW-DF2": -0.68, "PBE0-D3(BJ)": -0.61}], "agreement": {"margin": 0.1, "all methods": {"on_each_member's_sign": {"agree": 3, "disagree": 0, "too_close_to_tell": 1}, "on_each_pair's_order": {"agree": 5, "disagree": 0, "too_close_to_tell": 1}}, "r²SCAN against r²SCAN+rVV10": {"on_each_member's_sign": {"agree": 3, "disagree": 0, "too_close_to_tell": 1}, "on_each_pair's_order": {"agree": 5, "disagree": 0, "too_close_to_tell": 1}, "mean_difference": 0.162, "mean_absolute_difference_as_percent_of_the_mean_size": 32.5, "mean_absolute_difference_in_changes_between_members_as_percent_of_their_mean_size": 4.6}, "rev-vdW-DF2 against r²SCAN+rVV10": {"on_each_member's_sign": {"agree": 3, "disagree": 0, "too_close_to_tell": 1}, "on_each_pair's_order": {"agree": 5, "disagree": 0, "too_close_to_tell": 1}, "mean_difference": 0.07, "mean_absolute_difference_as_percent_of_the_mean_size": 14.0, "mean_absolute_difference_in_changes_between_members_as_percent_of_their_mean_size": 14.2}, "PBE0-D3(BJ) against r²SCAN+rVV10": {"on_each_member's_sign": {"agree": 3, "disagree": 0, "too_close_to_tell": 1}, "on_each_pair's_order": {"agree": 5, "disagree": 0, "too_close_to_tell": 1}, "mean_difference": 0.157, "mean_absolute_difference_as_percent_of_the_mean_size": 31.5, "mean_absolute_difference_in_changes_between_members_as_percent_of_their_mean_size": 8.7}}}, {"quantity": "the barrier at the bond with the lowest top, in eV", "methods_and_checks": ["Plane-wave PAW DFT in VASP 6.6.1, at Γ, in periodic amorphous cells with no surface, which a learned potential quenched or annealed and DFT relaxed. The learned potential PET-MAD searched the bonds, and r²SCAN+rVV10 repeated a few. The other methods are single points at its structures. A molecule H–Y splits across a bond M–X, to give M–Y and X–H. It reacts, with no second one to help it, and energies have no zero-point term. A top is a path's highest saddle, and its barrier counts from the lowest minimum found before it, inside the film. A lowest value is among the few bonds that DFT repeated, and a typical one is a mean over about three near the potential's median. Energies over the free gas include the strain of making room in a cell of fixed volume, which a surface would spare, and which can outweigh the bonds' own energies in a dense film or for a large molecule. At a metal, Y usually ends among several cations, of which M is only one and needn't be the nearest, so a film's different bonds can give much the same products. In a silicate X may have no second Si, so that the reaction there cuts no bridge between two Si. These reactions missed our thin check against measurements: the lowest energies of reaction were about 1.1 eV (530%) too low, the measured ones lay between our lowest and typical ones, and one of three orders was wrong. In small molecules all four functionals put such tops about 0.2 eV (15%) under CCSD(T)'s, so their agreement doesn't bound the error. A typical value is also unsure by about 0.2 eV (11 to 27%), from the choice of bonds. In films with a metal, a harder search moved values by up to 0.4 eV (about half their size), and a large molecule's typical ones by far more."], "members": [{"member": "B–C", "note": "Of the 6 bonds studied, the molecule splits at another bond first at 3. By the potential, the molecule splits at another bond first at 9 of 24 random bonds, so it may have easier ways to react.", "r²SCAN+rVV10": 0.87, "r²SCAN": 0.88, "rev-vdW-DF2": 0.91, "PBE0-D3(BJ)": 0.96}, {"member": "B–N", "note": "By the potential, the molecule splits at another bond first at 4 of 24 random bonds, so it may have easier ways to react. M and X stay bonded.", "r²SCAN": 0.13, "rev-vdW-DF2": 0.18}, {"member": "Si–C", "note": "Of the 7 bonds studied, the molecule splits at another bond first at 6. By the potential, the molecule splits at another bond first at 7 of 24 random bonds, so it may have easier ways to react. M and X stay bonded.", "r²SCAN+rVV10": 0.19, "r²SCAN": 0.19, "rev-vdW-DF2": 0.13, "PBE0-D3(BJ)": 0.29}, {"member": "Si–N", "note": "Of the 6 bonds studied, the molecule falls apart with no barrier once it's put there at 1. M and X stay bonded.", "r²SCAN+rVV10": 0.17, "r²SCAN": 0.17, "rev-vdW-DF2": 0.16, "PBE0-D3(BJ)": 0.21}]}, {"quantity": "the lowest energy of reaction, in eV", "methods_and_checks": ["Plane-wave PAW DFT in VASP 6.6.1, at Γ, in periodic amorphous cells with no surface, which a learned potential quenched or annealed and DFT relaxed. The learned potential PET-MAD searched the bonds, and r²SCAN+rVV10 repeated a few. The other methods are single points at its structures. A molecule H–Y splits across a bond M–X, to give M–Y and X–H. It reacts, with no second one to help it, and energies have no zero-point term. A top is a path's highest saddle, and its barrier counts from the lowest minimum found before it, inside the film. A lowest value is among the few bonds that DFT repeated, and a typical one is a mean over about three near the potential's median. Energies over the free gas include the strain of making room in a cell of fixed volume, which a surface would spare, and which can outweigh the bonds' own energies in a dense film or for a large molecule. At a metal, Y usually ends among several cations, of which M is only one and needn't be the nearest, so a film's different bonds can give much the same products. In a silicate X may have no second Si, so that the reaction there cuts no bridge between two Si. These reactions missed our thin check against measurements: the lowest energies of reaction were about 1.1 eV (530%) too low, the measured ones lay between our lowest and typical ones, and one of three orders was wrong. In small molecules all four functionals put such tops about 0.2 eV (15%) under CCSD(T)'s, so their agreement doesn't bound the error. A typical value is also unsure by about 0.2 eV (11 to 27%), from the choice of bonds. In films with a metal, a harder search moved values by up to 0.4 eV (about half their size), and a large molecule's typical ones by far more."], "members": [{"member": "B–C", "r²SCAN+rVV10": -2.4, "r²SCAN": -2.24, "rev-vdW-DF2": -2.11, "PBE0-D3(BJ)": -2.26}, {"member": "B–N", "note": "M and X stay bonded.", "r²SCAN+rVV10": -2.73, "r²SCAN": -2.56, "rev-vdW-DF2": -2.54, "PBE0-D3(BJ)": -2.69}, {"member": "Si–C", "note": "M and X stay bonded.", "r²SCAN+rVV10": -3.54, "r²SCAN": -3.4, "rev-vdW-DF2": -3.35, "PBE0-D3(BJ)": -3.47}, {"member": "Si–N", "r²SCAN+rVV10": -3.05, "r²SCAN": -2.9, "rev-vdW-DF2": -2.66, "PBE0-D3(BJ)": -2.98}], "agreement": {"margin": 0.1, "all methods": {"on_each_member's_sign": {"agree": 4, "disagree": 0}, "on_each_pair's_order": {"agree": 6, "disagree": 0}}, "r²SCAN against r²SCAN+rVV10": {"on_each_member's_sign": {"agree": 4, "disagree": 0}, "on_each_pair's_order": {"agree": 6, "disagree": 0}, "mean_difference": 0.155, "mean_absolute_difference_as_percent_of_the_mean_size": 5.3, "mean_absolute_difference_in_changes_between_members_as_percent_of_their_mean_size": 2.7}, "rev-vdW-DF2 against r²SCAN+rVV10": {"on_each_member's_sign": {"agree": 4, "disagree": 0}, "on_each_pair's_order": {"agree": 6, "disagree": 0}, "mean_difference": 0.265, "mean_absolute_difference_as_percent_of_the_mean_size": 9.0, "mean_absolute_difference_in_changes_between_members_as_percent_of_their_mean_size": 18.7}, "PBE0-D3(BJ) against r²SCAN+rVV10": {"on_each_member's_sign": {"agree": 4, "disagree": 0}, "on_each_pair's_order": {"agree": 6, "disagree": 0}, "mean_difference": 0.08, "mean_absolute_difference_as_percent_of_the_mean_size": 2.7, "mean_absolute_difference_in_changes_between_members_as_percent_of_their_mean_size": 8.0}}}, {"quantity": "a typical top over the free gas, in eV", "methods_and_checks": ["Plane-wave PAW DFT in VASP 6.6.1, at Γ, in periodic amorphous cells with no surface, which a learned potential quenched or annealed and DFT relaxed. The learned potential PET-MAD searched the bonds, and r²SCAN+rVV10 repeated a few. The other methods are single points at its structures. A molecule H–Y splits across a bond M–X, to give M–Y and X–H. It reacts, with no second one to help it, and energies have no zero-point term. A top is a path's highest saddle, and its barrier counts from the lowest minimum found before it, inside the film. A lowest value is among the few bonds that DFT repeated, and a typical one is a mean over about three near the potential's median. Energies over the free gas include the strain of making room in a cell of fixed volume, which a surface would spare, and which can outweigh the bonds' own energies in a dense film or for a large molecule. At a metal, Y usually ends among several cations, of which M is only one and needn't be the nearest, so a film's different bonds can give much the same products. In a silicate X may have no second Si, so that the reaction there cuts no bridge between two Si. These reactions missed our thin check against measurements: the lowest energies of reaction were about 1.1 eV (530%) too low, the measured ones lay between our lowest and typical ones, and one of three orders was wrong. In small molecules all four functionals put such tops about 0.2 eV (15%) under CCSD(T)'s, so their agreement doesn't bound the error. A typical value is also unsure by about 0.2 eV (11 to 27%), from the choice of bonds. In films with a metal, a harder search moved values by up to 0.4 eV (about half their size), and a large molecule's typical ones by far more."], "members": [{"member": "B–C", "note": "Of the 3 typical bonds studied, the molecule splits at another bond first at 2."}, {"member": "B–N", "note": "It's over 3 bonds. The potential found a path of this reaction's own at only 10 of 24 random bonds. M and X stay bonded at 2 of them. A doubt at one of them: The path's stretches weren't all joined by saddles' own descents, so it may have a further hump.", "r²SCAN+rVV10": 0.69, "r²SCAN": 0.87, "rev-vdW-DF2": 0.78, "PBE0-D3(BJ)": 0.83}, {"member": "Si–C", "note": "Of the 3 typical bonds studied, the molecule splits at another bond first at 3."}, {"member": "Si–N", "note": "It's over 2 bonds. The potential found a path of this reaction's own at only 7 of 24 random bonds. Of the 3 typical bonds studied, the molecule falls apart with no barrier once it's put there at 1. M and X stay bonded at 1 of them.", "r²SCAN+rVV10": 0.82, "r²SCAN": 1.0, "rev-vdW-DF2": 0.87, "PBE0-D3(BJ)": 0.93}], "agreement": {"margin": 0.1, "all methods": {"on_each_member's_sign": {"agree": 2, "disagree": 0}, "on_each_pair's_order": {"agree": 0, "disagree": 0, "too_close_to_tell": 1}}, "r²SCAN against r²SCAN+rVV10": {"on_each_member's_sign": {"agree": 2, "disagree": 0}, "on_each_pair's_order": {"agree": 1, "disagree": 0}, "mean_difference": 0.18, "mean_absolute_difference_as_percent_of_the_mean_size": 23.8, "mean_absolute_difference_in_changes_between_members_as_percent_of_their_mean_size": 0.0}, "rev-vdW-DF2 against r²SCAN+rVV10": {"on_each_member's_sign": {"agree": 2, "disagree": 0}, "on_each_pair's_order": {"agree": 0, "disagree": 0, "too_close_to_tell": 1}, "mean_difference": 0.07, "mean_absolute_difference_as_percent_of_the_mean_size": 9.3, "mean_absolute_difference_in_changes_between_members_as_percent_of_their_mean_size": 30.8}, "PBE0-D3(BJ) against r²SCAN+rVV10": {"on_each_member's_sign": {"agree": 2, "disagree": 0}, "on_each_pair's_order": {"agree": 0, "disagree": 0, "too_close_to_tell": 1}, "mean_difference": 0.125, "mean_absolute_difference_as_percent_of_the_mean_size": 16.6, "mean_absolute_difference_in_changes_between_members_as_percent_of_their_mean_size": 23.1}}}, {"quantity": "a typical barrier, in eV", "methods_and_checks": ["Plane-wave PAW DFT in VASP 6.6.1, at Γ, in periodic amorphous cells with no surface, which a learned potential quenched or annealed and DFT relaxed. The learned potential PET-MAD searched the bonds, and r²SCAN+rVV10 repeated a few. The other methods are single points at its structures. A molecule H–Y splits across a bond M–X, to give M–Y and X–H. It reacts, with no second one to help it, and energies have no zero-point term. A top is a path's highest saddle, and its barrier counts from the lowest minimum found before it, inside the film. A lowest value is among the few bonds that DFT repeated, and a typical one is a mean over about three near the potential's median. Energies over the free gas include the strain of making room in a cell of fixed volume, which a surface would spare, and which can outweigh the bonds' own energies in a dense film or for a large molecule. At a metal, Y usually ends among several cations, of which M is only one and needn't be the nearest, so a film's different bonds can give much the same products. In a silicate X may have no second Si, so that the reaction there cuts no bridge between two Si. These reactions missed our thin check against measurements: the lowest energies of reaction were about 1.1 eV (530%) too low, the measured ones lay between our lowest and typical ones, and one of three orders was wrong. In small molecules all four functionals put such tops about 0.2 eV (15%) under CCSD(T)'s, so their agreement doesn't bound the error. A typical value is also unsure by about 0.2 eV (11 to 27%), from the choice of bonds. In films with a metal, a harder search moved values by up to 0.4 eV (about half their size), and a large molecule's typical ones by far more."], "members": [{"member": "B–C", "note": "Of the 3 typical bonds studied, the molecule splits at another bond first at 2."}, {"member": "B–N", "note": "It's over 3 bonds. The potential found a path of this reaction's own at only 10 of 24 random bonds. M and X stay bonded at 2 of them. A doubt at one of them: The path's stretches weren't all joined by saddles' own descents, so it may have a further hump.", "r²SCAN+rVV10": 0.66, "r²SCAN": 0.65, "rev-vdW-DF2": 0.65, "PBE0-D3(BJ)": 0.67}, {"member": "Si–C", "note": "Of the 3 typical bonds studied, the molecule splits at another bond first at 3."}, {"member": "Si–N", "note": "It's over 2 bonds. The potential found a path of this reaction's own at only 7 of 24 random bonds. Of the 3 typical bonds studied, the molecule falls apart with no barrier once it's put there at 1. M and X stay bonded at 1 of them.", "r²SCAN+rVV10": 1.03, "r²SCAN": 1.03, "rev-vdW-DF2": 0.98, "PBE0-D3(BJ)": 1.04}], "agreement": {"margin": 0.1, "all methods": {"on_each_member's_sign": {"agree": 2, "disagree": 0}, "on_each_pair's_order": {"agree": 1, "disagree": 0}}, "r²SCAN against r²SCAN+rVV10": {"on_each_member's_sign": {"agree": 2, "disagree": 0}, "on_each_pair's_order": {"agree": 1, "disagree": 0}, "mean_difference": -0.005, "mean_absolute_difference_as_percent_of_the_mean_size": 0.6, "mean_absolute_difference_in_changes_between_members_as_percent_of_their_mean_size": 2.7}, "rev-vdW-DF2 against r²SCAN+rVV10": {"on_each_member's_sign": {"agree": 2, "disagree": 0}, "on_each_pair's_order": {"agree": 1, "disagree": 0}, "mean_difference": -0.03, "mean_absolute_difference_as_percent_of_the_mean_size": 3.6, "mean_absolute_difference_in_changes_between_members_as_percent_of_their_mean_size": 10.8}, "PBE0-D3(BJ) against r²SCAN+rVV10": {"on_each_member's_sign": {"agree": 2, "disagree": 0}, "on_each_pair's_order": {"agree": 1, "disagree": 0}, "mean_difference": 0.01, "mean_absolute_difference_as_percent_of_the_mean_size": 1.2, "mean_absolute_difference_in_changes_between_members_as_percent_of_their_mean_size": 0.0}}}, {"quantity": "a typical energy of reaction, in eV", "methods_and_checks": ["Plane-wave PAW DFT in VASP 6.6.1, at Γ, in periodic amorphous cells with no surface, which a learned potential quenched or annealed and DFT relaxed. The learned potential PET-MAD searched the bonds, and r²SCAN+rVV10 repeated a few. The other methods are single points at its structures. A molecule H–Y splits across a bond M–X, to give M–Y and X–H. It reacts, with no second one to help it, and energies have no zero-point term. A top is a path's highest saddle, and its barrier counts from the lowest minimum found before it, inside the film. A lowest value is among the few bonds that DFT repeated, and a typical one is a mean over about three near the potential's median. Energies over the free gas include the strain of making room in a cell of fixed volume, which a surface would spare, and which can outweigh the bonds' own energies in a dense film or for a large molecule. At a metal, Y usually ends among several cations, of which M is only one and needn't be the nearest, so a film's different bonds can give much the same products. In a silicate X may have no second Si, so that the reaction there cuts no bridge between two Si. These reactions missed our thin check against measurements: the lowest energies of reaction were about 1.1 eV (530%) too low, the measured ones lay between our lowest and typical ones, and one of three orders was wrong. In small molecules all four functionals put such tops about 0.2 eV (15%) under CCSD(T)'s, so their agreement doesn't bound the error. A typical value is also unsure by about 0.2 eV (11 to 27%), from the choice of bonds. In films with a metal, a harder search moved values by up to 0.4 eV (about half their size), and a large molecule's typical ones by far more."], "members": [{"member": "B–C", "note": "It's over 3 bonds. The potential found a path of this reaction's own at only 6 of 24 random bonds.", "r²SCAN+rVV10": -0.77, "r²SCAN": -0.61, "rev-vdW-DF2": -0.52, "PBE0-D3(BJ)": -0.7}, {"member": "B–N", "note": "It's over 3 bonds. The potential found a path of this reaction's own at only 10 of 24 random bonds. M and X stay bonded at 2 of them.", "r²SCAN+rVV10": -0.71, "r²SCAN": -0.53, "rev-vdW-DF2": -0.58, "PBE0-D3(BJ)": -0.68}, {"member": "Si–C", "note": "It's over 3 bonds. The potential found a path of this reaction's own at only 1 of 24 random bonds.", "r²SCAN+rVV10": -0.19, "r²SCAN": -0.02, "rev-vdW-DF2": -0.08, "PBE0-D3(BJ)": -0.09}, {"member": "Si–N", "note": "It's over 3 bonds. The potential found a path of this reaction's own at only 7 of 24 random bonds. M and X stay bonded at 2 of them.", "r²SCAN+rVV10": -0.24, "r²SCAN": -0.07, "rev-vdW-DF2": -0.09, "PBE0-D3(BJ)": -0.2}], "agreement": {"margin": 0.1, "all methods": {"on_each_member's_sign": {"agree": 2, "disagree": 0, "too_close_to_tell": 2}, "on_each_pair's_order": {"agree": 4, "disagree": 0, "too_close_to_tell": 2}}, "r²SCAN against r²SCAN+rVV10": {"on_each_member's_sign": {"agree": 2, "disagree": 0, "too_close_to_tell": 2}, "on_each_pair's_order": {"agree": 4, "disagree": 0, "too_close_to_tell": 2}, "mean_difference": 0.17, "mean_absolute_difference_as_percent_of_the_mean_size": 35.6, "mean_absolute_difference_in_changes_between_members_as_percent_of_their_mean_size": 2.7}, "rev-vdW-DF2 against r²SCAN+rVV10": {"on_each_member's_sign": {"agree": 2, "disagree": 0, "too_close_to_tell": 2}, "on_each_pair's_order": {"agree": 4, "disagree": 0, "too_close_to_tell": 2}, "mean_difference": 0.16, "mean_absolute_difference_as_percent_of_the_mean_size": 33.5, "mean_absolute_difference_in_changes_between_members_as_percent_of_their_mean_size": 19.9}, "PBE0-D3(BJ) against r²SCAN+rVV10": {"on_each_member's_sign": {"agree": 3, "disagree": 0, "too_close_to_tell": 1}, "on_each_pair's_order": {"agree": 4, "disagree": 0, "too_close_to_tell": 2}, "mean_difference": 0.06, "mean_absolute_difference_as_percent_of_the_mean_size": 12.6, "mean_absolute_difference_in_changes_between_members_as_percent_of_their_mean_size": 10.9}}}]}